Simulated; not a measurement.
{"formula": "Ca2Pd2Pt", "space_group": "C2/c", "property": "orbital make-up of the electronic states", "method": {"name": "r²SCAN, with Löwdin's projections of the states", "program": "our DFT code", "known_error": "In our tests on 61 crystals, our DFT code and VASP agreed within 0.05 eV on a centre and 1 point on a share nine times in ten, but another choice of orbitals often changes a share by 10 to 60% of itself, and typically moves a centre by 0.1 eV, or by 0.3 for an early metal's d and 0.7 for a metal's p."}, "notes": ["Our DFT code projects the states on free atoms' orbitals, made orthogonal by Löwdin's method, and our own script averages over energy, so counts and shares are approximate.", "A shell's centre is the mean energy of the middle 80% of its filled states, over all its element's atoms, and its marks are the means around their 10% and 90% points. Its count includes its share of the bonds, so a formally empty shell has one too.", "Energies are from the Fermi level, and states are counted down to −12 eV. A shell may have gaps between its marks, so its centre is a mean and needn't be a level. Weight in a distant band can pull a mark far out, and the centre too.", "Densities of states are of both spins, and are converged to about 5%, except beside narrow peaks and in dips. Those at the Fermi level are averaged over about 0.1 eV, so beside a steep edge they take in its tail.", "The rest of the states lies in shells that aren't named, such as most elements' outer s, or in no orbital, as between the atoms. Most metals' empty p shells aren't projected on, so their neighbours' counts and shares take in part of that weight.", "The empty d shell of Ca is projected on for the shares, and not for the counts.", "The d shell of Ca is wide enough to take in part of the neighbours' states, so its weight at the Fermi level can be too high.", "These states are calculated without spin–orbit coupling, which would split Pt 5d."], "structure": {"cell": {"a": 9.455, "b": 5.564, "c": 8.099, "beta": 105.62}, "sites": [["Ca", "8f", 0.151, 0.1366, 0.1516], ["Pd", "8f", 0.1272, 0.3741, 0.4971], ["Pt", "4e", 0, 0.6955, 0.25]], "relaxed_in": "r²SCAN", "starting_structure": "a calculated one from the Alexandria database"}, "values": {"filled_shells": {"Pd 4d": {"electrons_per_atom": 9.6, "centre_eV": -2.73, "lower_mark_eV": -4.1, "upper_mark_eV": -1.2}, "Pt 5d": {"electrons_per_atom": 9.3, "centre_eV": -2.63, "lower_mark_eV": -4.1, "upper_mark_eV": -1.0}}, "states_at_the_fermi_level_per_eV_per_atom": 0.32, "mean_states_per_eV_per_atom_in_ranges_from_the_fermi_level": {"−1.5 to 0 eV": 0.78, "−0.3 to 0 eV": 0.34, "0 to 0.3 eV": 0.34, "0 to 1.5 eV": 0.38}, "shares_at_the_fermi_level_percent": {"Ca 3d": 24, "Pd 4d": 23, "Pt 5d": 17, "the rest": 37}, "states_at_the_fermi_level_per_eV_per_atom_of_its_element": {"Ca 3d": 0.19, "Pd 4d": 0.18, "Pt 5d": 0.27}}, "ground_state": {"method": "r²SCAN", "program": "our DFT code", "energy_above_hull_meV_per_atom": 55, "magnetic_order": "none"}, "notes_on_the_results": {"notes": ["Within 1.5 eV of the Fermi level the density of states, per eV and atom and averaged over about 0.1 eV, is highest (1.92) at the lower end of that range. Within 1.5 eV of the Fermi level it is lowest (0.28) at +0.55 eV.", "The remaining notes are on the crystal's structure and ground state.", "Another structure of this formula, one from Alexandria in space group Immm, lies 23 meV per atom below the crystal."]}, "run_times": {"this_property": ["Our DFT code, r²SCAN single point with density of states, 2 runs (10 atoms, 320 k-points, 1,764-point k-mesh for the density of states): 64 to 66 s each on 16 vCPUs (Intel Xeon).", "Of these, the runs added for the analysis of the shells (methods run: r²SCAN) used 17 vCPU-minutes.", "Of these, the runs added for the analysis of the Fermi level (methods run: r²SCAN) used 18 vCPU-minutes.", "A calculation may also rest on runs that weren't added for it."]}}